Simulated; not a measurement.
{"formula": "Fe4Ni3Pd", "space_group": "Pmma", "property": "orbital make-up of the electronic states", "method": {"name": "r²SCAN, with Löwdin's projections of the states", "program": "our DFT code", "known_error": "In our tests on 61 crystals, our DFT code and VASP agreed within 0.05 eV on a centre and 1 point on a share nine times in ten, but another choice of orbitals often changes a share by 10 to 60% of itself, and typically moves a centre by 0.1 eV, or by 0.3 for an early metal's d and 0.7 for a metal's p."}, "notes": ["Our DFT code projects the states on free atoms' orbitals, made orthogonal by Löwdin's method, and our own script averages over energy, so counts and shares are approximate.", "A shell's centre is the mean energy of the middle 80% of its filled states, over all its element's atoms, and its marks are the means around their 10% and 90% points. Its count includes its share of the bonds, so a formally empty shell has one too.", "Energies are from the Fermi level, and states are counted down to −12 eV. A shell may have gaps between its marks, so its centre is a mean and needn't be a level. Weight in a distant band can pull a mark far out, and the centre too.", "Densities of states are of both spins, and are converged to about 5%, except beside narrow peaks and in dips. Those at the Fermi level are averaged over about 0.1 eV, so beside a steep edge they take in its tail.", "The rest of the states lies in shells that aren't named, such as most elements' outer s, or in no orbital, as between the atoms. Most metals' empty p shells aren't projected on, so their neighbours' counts and shares take in part of that weight.", "The remaining notes are on the crystal's structure and ground state.", "r²SCAN puts the magnetic metals Cr, Fe and Co too low in energy beside many of their compounds, so one that has been made can seem unstable, most of all where that element is among its competing phases.", "r²SCAN can give a metal moments that are too large, or that the real one lacks, and can choose the wrong order."], "structure": {"cell": {"a": 8.343, "b": 5.14, "c": 4.42}, "sites": [["Fe", "4g", 0, 0.2399, 0], ["Fe", "4k", 0.25, 0.2383, 0.3373], ["Ni", "2c", 0, 0, 0.5], ["Ni", "2e", 0.25, 0, 0.8342], ["Ni", "2f", 0.25, 0.5, 0.8556], ["Pd", "2d", 0, 0.5, 0.5]], "relaxed_in": "r²SCAN", "starting_structure": "a calculated one from the Alexandria database"}, "values": {"filled_shells": {"Fe 3d": {"electrons_per_atom": 6.7, "centre_eV": -3.01, "lower_mark_eV": -5.1, "upper_mark_eV": -0.8}, "Ni 3d": {"electrons_per_atom": 8.8, "centre_eV": -2.25, "lower_mark_eV": -4.2, "upper_mark_eV": -1.0}, "Pd 4d": {"electrons_per_atom": 9.3, "centre_eV": -3.88, "lower_mark_eV": -5.6, "upper_mark_eV": -1.5}}, "states_at_the_fermi_level_per_eV_per_atom": 0.6, "mean_states_per_eV_per_atom_in_ranges_from_the_fermi_level": {"−1.5 to 0 eV": 1.23, "−0.3 to 0 eV": 0.76, "0 to 0.3 eV": 0.57, "0 to 1.5 eV": 0.75}, "shares_at_the_fermi_level_percent": {"Fe 3d": 55, "Ni 3d": 23, "Pd 4d": 4, "the rest": 19}, "states_at_the_fermi_level_per_eV_per_atom_of_its_element": {"Fe 3d": 0.66, "Ni 3d": 0.36, "Pd 4d": 0.18}}, "ground_state": {"method": "r²SCAN", "program": "our DFT code", "energy_above_hull_meV_per_atom": 47, "magnetic_order": "ferromagnetic"}, "notes_on_the_results": {"notes": ["Within 1.5 eV of the Fermi level the density of states, per eV and atom and averaged over about 0.1 eV, is highest (2.77) at −1.45 eV. Within 1.5 eV of the Fermi level it is lowest (0.39) at +0.55 eV."]}, "run_times": {"this_property": ["Our DFT code, r²SCAN single point with density of states (16 atoms, 280 k-points, 1,560-point k-mesh for the density of states, spin-polarised): 3.4 min on 16 vCPUs (Intel Xeon)."]}}